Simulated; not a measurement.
{"reaction": "Ir(EtCp)(cod) → Ir(cod) + EtCp", "what": "Loss of EtCp from (1,5-cyclooctadiene)(ethylcyclopentadienyl)iridium as a radical, in the gas", "ligands": {"EtCp": "ethylcyclopentadienyl", "cod": "1,5-cyclooctadiene"}, "about": "Each species is calculated as one uncharged molecule in vacuum, in its lowest form found, whatever its form in a real solid, liquid or vapour. Molecules are chosen to fill series, and some have never been made.", "series": ["Loss of X from Ir(cod)X as a radical, in the gas"], "method": {"program": "The DFT code, in Gaussian basis sets, with all electrons and scalar relativity (X2C).", "structures": "Shapes, conformers and spins were searched with the learned potential OrbMol-v2. The lowest few of each spin were then relaxed in PBE0-D3(BJ), which also gave the harmonic vibrations. That used x2c-TZVPPall on C and H, and the energies' basis on other atoms.", "energies": "Single points on those structures, each with a search for lower electronic states, in x2c-TZVPPall (quadruple zeta from K on) with added diffuse functions, and with no counterpoise correction. Open shells are unrestricted, and so is a singlet where that lowers it. Each species has the spin that is lowest in ωB97M-V, which is the main method. ωB97M(2) is a double hybrid. Its second-order term can fail badly for a partly filled d shell, above all in the first row.", "CCSD(T)": "On restricted Hartree–Fock orbitals, in x2c-TZVPPall, plus MP2's change on going to x2c-QZVPPall with added diffuse functions. Hf to Hg instead have cc-pwCVTZ-PP and cc-pwCVQZ-PP, with core potentials. The valence is correlated, with any shells just under it, and the rest is frozen. It isn't extrapolated to a complete basis.", "thermal_terms": "An ideal gas at 1 bar, of rigid rotors with PBE0-D3(BJ)'s unscaled harmonic vibrations. The entropy of modes under about 100 cm⁻¹ is damped by Grimme's formula. Only one conformer counts, so entropies and free energies of floppy molecules are rough. All the methods share these terms, and the spin–orbit shift.", "charges_and_bond_orders": "Intrinsic charges and spin populations come from the DFT code's own form of intrinsic atomic orbitals, and bond orders are Wiberg–Mayer indices in similar orbitals.", "spin_orbit_coupling": "Its shift is that of self-consistent two-component PBE0, in a triple-zeta basis with spin–orbit core potentials on heavy atoms. A light degenerate radical has its first-order lowering instead, and a free F, Cl or Br atom has its hydride's shift plus that lowering (an atom's from the DFT code's built-in PBE atom)."}, "check_against_measurements": "This reaction counts as unchecked, as the check had too few cases like it. On 30 measured transition metals' bond enthalpies (nearly all to F, Cl or methyl, and none of them to Zr or Hf), ωB97M-V is off by a mean of 18 kJ/mol (4.8%), and passes the marks that were set beforehand.", "check_of_the_search": "Of 139 random reactions that were searched again, with 2.5 times the effort and other random starts, 0 of 263 species and 2 of 32 saddles came out over 4 kJ/mol lower. The largest fall in a barrier was 41 kJ/mol (13%). The reaction enthalpies moved by a mean of 0.1 kJ/mol (0.04%). That leaves out 1 whose repeat hadn't ended.", "doubts": ["Some of these results are doubtful; see the notes after them."], "products_less_reactants": {"enthalpy_at_298_K_kJ_per_mol": {"ωB97M-V": 481.6, "PBE0-D3(BJ)": 465.8, "r²SCAN-D4": 447.7, "ωB97M(2)": 516.9, "CCSD(T)": 486.1}, "agreement": "The 5 values agree on its sign. They span 69 kJ/mol, or 14% of ωB97M-V's.", "its_parts_kJ_per_mol": {"ωB97M-V electronic energy": 503.6, "spin–orbit shift": -5.2, "PBE0-D3(BJ) zero-point energy": -19.7, "heating to 298 K": 2.9}, "PBE0-D3(BJ)_entropy_at_298_K_J_per_mol_K": 222, "ωB97M-V_Gibbs_energy_at_1_bar_kJ_per_mol": {"298 K": 415, "500 K": 368, "700 K": 322}, "D3(BJ)_dispersion's_part_of_PBE0's_value_kJ_per_mol": 30.6}, "the_broken_bond_in_PBE0-D3(BJ)": {"ligand": "EtCp", "binds": "by 5 of its 5 possible donor atoms", "distances_Å": {"Ir–C": [2.2, 2.212, 2.224, 2.263, 2.285]}, "sum_of_those_bonds'_orders": 1.24, "ligand's_intrinsic_charge_e": -0.36, "ligand's_Bader_charge_e": -0.23, "electronic_energy_to_part_the_unrelaxed_fragments_kJ_per_mol": 531, "their_relaxation_afterwards_kJ_per_mol": {"the rest": -19, "the ligand": -23}}, "ceilings_on_the_rate": {"method": "A rough ceiling, as no path was searched: the equilibrium constant, times the rate at which the two products would rejoin if every collision of hard spheres 5 Å across did so, and at most kT/h. A barrier to rejoining, a change of spin or the need to line up makes the real rate lower, perhaps by powers of ten. It's the forward rate alone, in the high-pressure limit, so a small molecule at a reactor's pressure can be far slower, and a surface far faster. The rates aren't checked against measurements, and an error of 10 kJ/mol changes one 8-fold at 300 °C. The methods share their entropies, whose error can be tenfold too, and isn't in the spread.", "200 °C": {"log10_of_the_rate_per_s": {"ωB97M-V": -31.7, "PBE0-D3(BJ)": -30.0, "r²SCAN-D4": -28.0, "ωB97M(2)": -35.6, "CCSD(T)": -32.2}, "spread_across_methods_in_powers_of_ten": 7.6, "in_ωB97M-V": {"set_by": "the products' parting", "ΔH_kJ_per_mol": 481, "log10_of_the_prefactor_of_exp(−ΔH/RT)_per_s": 21.4}}, "300 °C": {"log10_of_the_rate_per_s": {"ωB97M-V": -22.4, "PBE0-D3(BJ)": -21.0, "r²SCAN-D4": -19.3, "ωB97M(2)": -25.6, "CCSD(T)": -22.8}, "spread_across_methods_in_powers_of_ten": 6.3, "in_ωB97M-V": {"set_by": "the products' parting", "ΔH_kJ_per_mol": 481, "log10_of_the_prefactor_of_exp(−ΔH/RT)_per_s": 21.4}}, "400 °C": {"log10_of_the_rate_per_s": {"ωB97M-V": -15.9, "PBE0-D3(BJ)": -14.6, "r²SCAN-D4": -13.2, "ωB97M(2)": -18.6, "CCSD(T)": -16.2}, "spread_across_methods_in_powers_of_ten": 5.4, "in_ωB97M-V": {"set_by": "the products' parting", "ΔH_kJ_per_mol": 480, "log10_of_the_prefactor_of_exp(−ΔH/RT)_per_s": 21.4}}}, "species": [{"species": "Ir(EtCp)(cod)", "name": "(1,5-cyclooctadiene)(ethylcyclopentadienyl)iridium", "formula": "C15H21Ir", "spin": "singlet", "spins_tried": ["singlet", "triplet"], "starts_relaxed": {"by the learned potential": 58, "by DFT, until clearly higher": 5}, "in_PBE0-D3(BJ)": {"bonds_to_the_centre": [{"ligand": "EtCp", "count": 1, "binds": "by 5 of its 5 possible donor atoms", "distances_Å": {"Ir–C": [2.2, 2.212, 2.224, 2.263, 2.285]}, "sum_of_those_bonds'_orders": 1.24, "ligand's_intrinsic_charge_e": -0.36}, {"ligand": "cod", "count": 1, "binds": "by 4 of its 4 possible donor atoms", "distances_Å": {"Ir–C": [2.094, 2.097, 2.103, 2.103]}, "sum_of_those_bonds'_orders": 2.27, "ligand's_intrinsic_charge_e": -0.47}], "angles_degrees": {"EtCp–Ir–cod": [179]}, "centre's_charge_e": {"intrinsic": 0.82, "Bader": 0.56}, "dipole_moment_D": 1.25, "highest_filled_level_eV": -5.56, "orbital_gap_eV": 5.35, "zero_point_energy_kJ_per_mol": 851.4, "entropy_at_298_K_J_per_mol_K": 506, "strongest_harmonic_infrared_bands_[cm⁻¹,km/mol]": [[3008, 136], [3058, 133], [3092, 44], [3113, 57], [3129, 115]], "atoms_Å": "Ir 0.000 0.000 0.000; C -1.621 -0.254 1.483; C -1.304 1.143 1.487; C -2.249 2.249 1.148; C -1.583 3.471 0.541; C 0.048 1.255 1.882; C 0.565 -0.060 2.125; C -0.488 -0.999 1.926; H -2.587 -0.664 1.229; H -2.789 2.538 2.057; H -3.005 1.859 0.462; H -1.036 3.197 -0.363; H -2.323 4.230 0.284; H -0.873 3.926 1.235; H 0.610 2.172 1.963; H 1.564 -0.288 2.462; H -0.440 -2.064 2.083; C 1.465 1.492 -2.206; C 0.154 1.095 -2.879; C -0.819 0.503 -1.871; C -0.924 -0.909 -1.645; C -0.060 -1.934 -2.341; C 1.423 -1.593 -2.221; C 1.698 -0.778 -0.967; C 1.736 0.654 -0.979; H 2.308 1.445 -2.908; H 1.398 2.534 -1.881; H -0.301 1.967 -3.353; H 0.329 0.378 -3.685; H -1.740 1.070 -1.751; H -1.914 -1.280 -1.391; H -0.361 -2.051 -3.391; H -0.245 -2.897 -1.860; H 2.014 -2.510 -2.193; H 1.771 -1.043 -3.098; H 2.359 -1.263 -0.254; H 2.428 1.119 -0.280"}}, {"species": "Ir(cod)", "name": "(1,5-cyclooctadiene)iridium", "formula": "C8H12Ir", "spin": "doublet", "⟨S²⟩_in_ωB97M-V": 0.758, "spins_tried": ["doublet", "quartet"], "starts_relaxed": {"by the learned potential": 46, "by DFT, until clearly higher": 2}, "in_PBE0-D3(BJ)": {"bonds_to_the_centre": [{"ligand": "cod", "count": 1, "binds": "by 4 of its 4 possible donor atoms", "distances_Å": {"Ir–C": [2.071, 2.071, 2.076, 2.076]}, "sum_of_those_bonds'_orders": 2.64, "ligand's_intrinsic_charge_e": -0.36}], "centre's_charge_e": {"intrinsic": 0.36, "Bader": 0.21}, "centre's_intrinsic_spin_population": 0.77, "dipole_moment_D": 0.17, "highest_filled_level_eV": -4.31, "orbital_gap_eV": 2.79, "zero_point_energy_kJ_per_mol": 474.8, "entropy_at_298_K_J_per_mol_K": 383, "strongest_harmonic_infrared_bands_[cm⁻¹,km/mol]": [[387, 34], [3019, 80], [3063, 71], [3108, 66], [3117, 54]], "atoms_Å": "Ir 0.000 0.000 0.000; C 2.768 0.505 0.814; C 1.932 1.067 1.983; C 0.456 0.720 1.887; C -0.498 1.578 1.253; C -0.142 2.872 0.560; C 1.035 2.747 -0.432; C 1.162 1.361 -1.040; C 1.993 0.344 -0.472; H 3.146 -0.483 1.089; H 3.653 1.137 0.660; H 2.336 0.684 2.922; H 2.038 2.153 2.032; H 0.074 0.077 2.680; H -1.521 1.530 1.624; H 0.078 3.660 1.291; H -1.031 3.201 0.017; H 1.973 3.004 0.065; H 0.905 3.484 -1.226; H 1.001 1.306 -2.117; H 2.407 -0.391 -1.161"}}, {"species": "EtCp", "name": "ethylcyclopentadienyl radical", "formula": "C7H9", "smiles": "CCC1=CC=C[CH]1", "spin": "doublet", "⟨S²⟩_in_ωB97M-V": 0.765}], "notes_on_the_results": {"doubts": ["The reaction energy by ωB97M(2) lies 35 kJ/mol outside the range of ωB97M-V, PBE0-D3(BJ) and r²SCAN-D4. Either side may be wrong, as where one determinant describes a species badly."]}, "run_times": ["search over shapes, conformers and spins, with the learned potential OrbMol-v2, 3 runs (16 to 37 atoms): 31 to 334 s each on 4 vCPUs (AMD EPYC, Intel Xeon).", "PBE0-D3(BJ) relaxations and vibrations, in the DFT code (37 atoms): 965 s on 16 vCPUs (AMD EPYC).", "single points in four functionals, with PBE0's charges and bond orders, in the DFT code (37 atoms): 307 s on 16 vCPUs (AMD EPYC).", "PBE0-D3(BJ) relaxations and vibrations, in the DFT code, 2 runs (16 to 21 atoms): 40 to 680 s each on 8 vCPUs (AMD EPYC).", "single points in four functionals, with PBE0's charges and bond orders, in the DFT code, 2 runs (16 to 21 atoms): 56 to 420 s each on 8 vCPUs (AMD EPYC).", "PBE0 single points without and with spin–orbit coupling, in the DFT code (37 atoms): 27 s on 16 vCPUs (AMD EPYC).", "CCSD(T) in a triple-zeta basis, and MP2 in a quadruple-zeta one, in the DFT code, 2 runs (21 to 37 atoms): 105 to 173 s each on one H200.", "PBE0 single points without and with spin–orbit coupling, in the DFT code (21 atoms): 120 s on 8 vCPUs (AMD EPYC).", "PBE0 single points without and with spin–orbit coupling, in the DFT code (16 atoms): 65 s on 4 vCPUs (AMD EPYC).", "CCSD(T) in a triple-zeta basis, and MP2 in a quadruple-zeta one, in the DFT code (16 atoms): 399 s on 16 vCPUs (AMD EPYC).", "PBE0-D3(BJ) single points of the two unrelaxed fragments, in the DFT code (21 atoms): 15 s on 16 vCPUs (AMD EPYC)."]}